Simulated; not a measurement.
{"property": "migration barrier of a dopant or an impurity", "host": "CaF2", "host_structure": "fluorite-type", "guest": "Sb", "defect": "interstitial Sb", "charge": -1, "unpaired_electrons": 0, "choice_of_charge": "A rough first look in r²SCAN tried the charges +5, +3, +1 and −1. This one was taken as the lowest of those over part of the gap. It needn't be the stable one at a given Fermi level.", "definition": "The highest point of the lowest path that was found on which the guest can travel without end in at least one direction, counted from the defect's lowest form (a form is a relaxed local minimum), at a fixed charge and spin. As for diffusion in equilibrium, the path needn't pass through that form, though a guest that starts there has to get out of it first. The guest may take a host atom's site while that atom stays beside it (within 3.3 Å for the lowest form, unless the path has a lower one, and about 4.7 Å on the way, or 0.3 Å more in the larger cell). It leaves out the energy to form the defect, and any trapping at others.", "method": "Plane-wave PAW DFT in our DFT code, on the host's r²SCAN lattice, with the supercell fixed and all atoms free. Forms were relaxed from many starts and joined by climbing-image elastic bands, in r²SCAN at 420 eV, in 81 sites with one mean-value k-point. The search then went on from its low forms and hops in 324 sites with the Γ point. In all it took 227 relaxations and 211 bands in r²SCAN. r²SCAN's barrier is from single points on the deciding structures, at 520 eV with one mean-value k-point. HSE06's adds to each of those the change from r²SCAN to HSE06 in the 81-site cell, where both relaxed the forms and the bands. HSE06 had no search of its own. The barrier has no spin polarisation. Single points at 420 eV, with the searches' k-points, then tested the lowest form and the highest saddle against r²SCAN's triplet and, if that lay under 2.5 eV above, against a start with opposite spins. Warnings about magnetism can come from those. A charged cell has a uniform background, and no correction, which would nearly cancel in a barrier. There is no zero-point, thermal, spin–orbit or added dispersion term.", "known_errors": "Against measured barriers of interstitials, r²SCAN missed 13 in covalent semiconductors, mostly silicon, by 0.11 eV on average (at worst 0.75 too low); 5 of H, Li and He in TiO₂, SnO₂ and In₂O₃ by 0.42 eV on average (at worst 1.15 too low); and 10 loosely measured ones, most in nitrides, by 0.43 eV on average (at worst 1.15 too low). HSE06 did about as well. None was of a halogen or in HfO₂, ZrO₂ or Al₂O₃, and a measured barrier can include trapping or be along a harder direction. The search can miss a lower form or path. A second one, with other random starts and twice the effort, moved 3 of 97 barriers by over 0.1 eV. VASP, on the same structures, came within 0.02 eV of 18 r²SCAN barriers of closed-shell defects in hosts with a gap, on average, and 0.11 at worst.", "doubts": ["Some of these results are doubtful; see the notes after them."], "migration_barrier_eV": {"r2SCAN": 0.36, "HSE06": 0.33}, "r2SCAN_barrier_is_for_travel": "in all three dimensions, to within about 0.05 eV", "directions": {"about": "These are r²SCAN's as relaxed, and those by extent count from form A. Directions and planes are in the conventional cell, and stand for their equivalents, which together may span more dimensions than one path does. All but the lowest had a lighter search, and so are upper bounds.", "r2SCAN_barriers_by_extent_of_travel_eV": {"within the (1 1 1) plane": 0.36, "in all three dimensions": 0.37}}, "path": {"about": "Structures and energies here are r²SCAN's as relaxed, before the final single points, and energies count from form A. A letter stands for all of a form's copies by symmetry, and a hop may be taken either way. Up to five of the lowest forms are listed, with those on the path. Other atoms than those named may lie well off their sites.", "forms": {"A": {"r2SCAN_energy_eV": 0.0, "is": "Sb between the sites, with a displaced F atom 3.3 Å from it. Nearest to the guest are 2 F at 2.29 to 2.45 Å and 2 Ca at 2.84 to 2.85 Å."}, "B": {"r2SCAN_energy_eV": 0.03, "is": "Sb between the sites, with a displaced F atom 3.3 Å from it. Nearest to the guest are 2 F at 2.27 to 2.40 Å and 1 Ca at 2.77 Å."}, "C": {"r2SCAN_energy_eV": 0.07, "is": "Sb between the sites, with a displaced F atom 3.3 Å from it. Nearest to the guest are 1 F at 2.21 Å and 1 F at 2.57 Å."}, "D": {"r2SCAN_energy_eV": 0.16, "is": "Sb between the sites, with a displaced F atom 3.3 Å from it. Nearest to the guest are 2 F at 2.30 to 2.36 Å and 1 Ca at 2.84 Å."}, "E": {"r2SCAN_energy_eV": 0.17, "is": "Sb between the sites, with a displaced Ca atom 2.8 Å from it. Nearest to the guest are 2 F at 2.27 Å and 1 Ca at 2.83 Å."}, "F": {"r2SCAN_energy_eV": 0.21, "is": "Sb between the sites, with a displaced F atom 2.2 Å from it. Nearest to the guest are 2 F at 2.22 to 2.38 Å."}, "G": {"r2SCAN_energy_eV": 0.21, "is": "Sb between the sites, with a displaced F atom 3.1 Å from it. Nearest to the guest are 2 F at 2.25 to 2.34 Å and 1 Ca at 2.77 Å."}}, "hops": [{"hop": 1, "between": ["B", "B"], "largest_moves": "F by 2.5 Å, F by 2.2 Å, F by 2.2 Å, Sb by 1.8 Å, F by 1.5 Å and F by 1.5 Å", "r2SCAN_energies_along_it_eV": [0.03, 0.08, 0.14, 0.24, 0.36, 0.28, 0.17, 0.13, 0.07, 0.03], "is_the_highest": true}, {"hop": 2, "between": ["B", "B"], "largest_moves": "F by 1.2 Å, F by 1.2 Å, F by 1.1 Å, F by 1.1 Å, F by 1.0 Å, F by 1.0 Å and Sb by 0.5 Å", "r2SCAN_energies_along_it_eV": [0.03, 0.03, 0.05, 0.06, 0.06, 0.03, 0.03]}, {"hop": 3, "between": ["B", "A"], "largest_moves": "F by 1.2 Å and F by 1.0 Å", "r2SCAN_energies_along_it_eV": [0.03, 0.04, 0.06, 0.03, 0.0]}, {"hop": 4, "between": ["C", "A"], "largest_moves": "F by 2.0 Å", "r2SCAN_energies_along_it_eV": [0.07, 0.1, 0.1, 0.09, 0.02, 0.0]}, {"hop": 5, "between": ["C", "C"], "largest_moves": "F by 1.7 Å and F by 1.7 Å", "r2SCAN_energies_along_it_eV": [0.07, 0.09, 0.22, 0.28, 0.3, 0.27, 0.17, 0.1, 0.07]}], "a_sequence_of_hops_that_repeats": [1, 2, 3, 4, 5, 4, 3], "at_the_highest_saddle": "Nearest to the guest are 2 F at 2.29 Å and 2 Ca at 2.68 Å."}, "r2SCAN_as_relaxed_by_sites_in_the_supercell_eV": {"81": 0.6, "324": 0.36, "81, for the larger cell's form and saddle": 0.6}, "structures": {"about": "The cells are the host's r²SCAN ones. The atoms are those within 4.5 Å of the guest, in Å from it, as r²SCAN relaxed them. The saddle needn't lie beside the lowest form.", "space_group": "Fm-3m (225)", "conventional_cell_ang": [[5.439, 0.0, 0.0], [0.0, 5.439, 0.0], [0.0, 0.0, 5.439]], "supercell_ang": [[0.0, 0.0, 16.316], [16.316, 0.0, 0.0], [0.0, 16.316, 0.0]], "lowest_form": ["Sb 0.00 0.00 0.00", "F 1.70 0.64 1.39", "F -1.74 -1.03 -1.39", "Ca -0.14 -2.69 -0.88", "Ca -0.13 0.81 2.73", "Ca 2.86 0.77 -0.66", "F 0.44 -1.56 -2.73", "Ca -3.02 0.76 -0.68", "F -1.53 1.78 -2.25", "F 0.00 2.83 1.74", "F 1.85 1.17 -2.61", "F 1.97 2.77 -0.34", "Ca -0.21 3.40 -0.45", "F -2.23 2.65 0.10", "Ca -0.07 0.54 -3.48", "F 1.25 -3.50 0.71", "F 1.21 -0.80 3.58", "F -1.57 -3.48 0.71", "Ca 2.56 -2.08 2.11", "F -1.59 -0.75 3.52", "F 3.94 -0.81 0.73", "Ca -2.89 -2.15 2.14", "F -4.08 -0.78 0.75", "F 3.87 -0.81 -2.01", "Ca 2.38 3.26 1.94"], "highest_saddle": ["Sb 0.00 0.00 0.00", "F -2.01 -0.78 0.78", "F 2.01 0.78 -0.78", "Ca 0.02 1.90 -1.90", "Ca -0.02 -1.90 1.90", "F -1.52 0.18 -2.88", "F 1.52 -0.18 2.88", "F 1.52 -2.88 0.18", "F -1.52 2.88 -0.18", "Ca 2.70 -1.36 -1.29", "Ca 2.70 1.29 1.36", "Ca -2.70 -1.29 -1.36", "Ca -2.70 1.36 1.29", "F -1.20 -3.06 0.26", "F 1.20 0.26 -3.06", "F 1.20 3.06 -0.26", "F -1.20 -0.26 3.06", "F 1.37 -2.64 -2.68", "F -1.37 -2.68 -2.64", "F -1.37 2.64 2.68", "F 1.37 2.68 2.64", "F 4.17 -0.09 0.09", "F -4.17 0.09 -0.09", "Ca -0.05 -1.28 -4.04", "Ca 0.05 -4.04 -1.28", "Ca 0.05 1.28 4.04", "Ca -0.05 4.04 1.28", "F 1.50 -3.00 3.00"]}, "notes_on_the_results": {"doubts": ["The lowest form's or the saddle's largest moves, in the smaller cell and then in HSE06, add up to over 0.8 Å, so HSE06's value is less sure."]}, "warnings_in_any_run_including_those_set_aside": {"cutoff_below_recommended": "The cutoff of 420 eV is below the recommended 500 eV.", "neb_end_point": "The last end point is at least 0.062 eV higher than another geometry on the same side of the energy maximum, so the barrier from this end point is underestimated.", "barrier_in_doubt": "The path is highest at an end point, so it has no barrier, to the accuracy of force_tolerance.", "lost_moment": "An atom or the cell lost its initial magnetic moment."}, "run_times": ["a first look at one charge, with several r²SCAN relaxations side by side, in our DFT code (82 atoms): 219 s on 16 vCPUs (AMD EPYC).", "a stretch of the search, which is many r²SCAN relaxations and elastic bands, in our DFT code, 9 runs (82 to 325 atoms): 140 to 6,733 s each on 16 vCPUs (AMD EPYC).", "r²SCAN single point, in our DFT code, 2 runs (82 atoms): 24 to 34 s each on 16 vCPUs (AMD EPYC).", "r²SCAN single point, at the higher cutoff and on the finer mesh, in our DFT code, 5 runs (325 atoms): 149 to 188 s each on 16 vCPUs (AMD EPYC).", "relaxations in r²SCAN and then in HSE06, in our DFT code, 3 runs (82 atoms): 85 to 101 s each on 16 vCPUs (AMD EPYC).", "elastic bands in r²SCAN and then in HSE06, with their ends' relaxations, in our DFT code, 2 runs (82 atoms): 476 to 493 s each on 16 vCPUs (AMD EPYC).", "HSE06 single point, in our DFT code (82 atoms): 52 s on 16 vCPUs (AMD EPYC).", "r²SCAN single points that test a closed shell against spin-polarised states, in our DFT code (325 atoms): 536 s on 16 vCPUs (AMD EPYC).", "r²SCAN and HSE06 single points that test a closed shell against spin-polarised states, in our DFT code, 2 runs (82 atoms): 262 to 324 s each on 16 vCPUs (AMD EPYC)."]}